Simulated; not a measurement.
{"formula": "Li2Pt3B", "space_group": "P4_332", "property": "sound speeds, the Debye temperature, and rough estimates of the thermal conductivity", "method": {"name": "Christoffel's equation for sound, starting from the crystal as relaxed in rVV10", "program": "VASP 6.6.1", "in_general": "The elastic constants, from strained cells in the ground state's own method, give the speeds and the Debye temperature. Cahill's model gives the conductivity of a glass, and Slack's formula a rough one for the crystal, with no scattering calculated and the anharmonicity guessed from Poisson's ratio. In our test on 51 measured crystals, with r²SCAN's elastic constants, Slack's was typically off by a factor of 2.6, either way. The ground state's own program gives the stresses. Our own scripts fit the elastic constants to them, and apply the published formulas."}, "structure": {"cell": {"a": 6.893}, "sites": [["Li", "8c", 0.4458, 0.4458, 0.4458], ["Pt", "12d", 0.125, 0.69, 0.56], ["B", "4a", 0.125, 0.125, 0.125]], "relaxed_in": "rVV10", "starting_structure": "a measured one from the Crystallography Open Database"}, "values": {"longitudinal_sound_speed_of_a_polycrystal_in_km/s": null, "shear_sound_speed_of_a_polycrystal_in_km/s": null, "Debye_mean_of_the_sound_speeds_in_km/s": null, "highest_sound_speed_in_any_direction_in_km/s": null, "lowest_sound_speed_in_any_direction_in_km/s": null, "acoustic_impedance_of_a_polycrystal_in_MRayl": null, "Debye_temperature_from_the_elastic_constants_in_K": null, "least_lattice_thermal_conductivity_at_300_K_by_Cahill's_model_in_W/(m_K)": null, "lattice_thermal_conductivity_at_300_K_by_Slack's_formula_in_W/(m_K)": null}, "notes_on_the_results": {"notes": ["Sound, from the elastic constants by VASP's rVV10: not settled. Two cells with opposite strains lie on average 5.75 meV per atom lower than they would if their stress were linear in the strain, so the stresses give no reliable elastic constants. That happens where a strain of that size tips the atoms towards another arrangement."]}, "run_times": {"this_calculation": ["The learned potential PET-OMat, finite-difference Hessian to precondition DFT's relaxation, 3 runs (24 atoms): 9 to 11 s each on 4 vCPUs, summing to 31 s.", "VASP, rVV10 relaxation in a fixed cell for the elastic constants, 3 runs (24 atoms, 9×9×9 k-mesh): from 7.1 min (3 steps) to 2.1 h (12 steps) on 32 vCPUs, summing to 3.7 h.", "VASP, rVV10 single point for the elastic constants (24 atoms, 9×9×9 k-mesh): 1.9 min on 32 vCPUs (AMD EPYC).", "Together these used 119 vCPU-hours."]}}